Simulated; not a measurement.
{"formula": "CaBi2Cu2O4Te2", "space_group": "I4/mmm", "property": "electric field gradients and quadrupole couplings", "method": {"name": "r²SCAN+rVV10", "program": "dft", "known_error": "In our tests on 74 crystals, 83 quadrupole couplings of various elements lay typically 10% from the measured ones, and within 25% four times in five, though small ones can be far off."}, "notes": ["The gradients are for atoms at rest. Vzz is the tensor's principal value of largest size. A coupling is the size of eQVzz/h, for the isotope's tabulated quadrupole moment Q (Stone, IAEA, INDC(NDS)-0833, 2021, and for Bi arXiv:2503.19488). The gradients are calculated with harder PAW data than usual, which can change the gradients at elements other than Bi by about a tenth.", "Spin–orbit coupling is left out, which can move the gradients at and beside Bi and Te. In our tests it moved some heavy elements' by next to nothing, and Bi's in Bi₂Se₃ by over half."], "caution": "Some of these results are doubtful; see the notes after them.", "values": {"sites": {"Ca": {"Vzz_1e21_V_per_m2": -1.67, "asymmetry": 0.0, "isotope": "43Ca", "quadrupole_coupling_size_MHz": 1.65, "highest_NQR_line_MHz": 0.354}, "Bi": {"Vzz_1e21_V_per_m2": -27.2, "asymmetry": 0.0, "Vzz_axis": "along c", "isotope": "209Bi", "quadrupole_coupling_size_MHz": 278, "highest_NQR_line_MHz": 46.3}, "Cu": {"Vzz_1e21_V_per_m2": 1.22, "asymmetry": 0.0, "isotope": "63Cu", "quadrupole_coupling_size_MHz": 6.47, "highest_NQR_line_MHz": 3.24}, "O": {"Vzz_1e21_V_per_m2": 8.64, "asymmetry": 0.94, "isotope": "17O", "quadrupole_coupling_size_MHz": 5.35, "highest_NQR_line_MHz": 1.43}, "Te": {"Vzz_1e21_V_per_m2": -20.9, "asymmetry": 0.0}}}, "structure": {"cell": {"a": 3.865, "c": 27.731}, "sites": [["Ca", "2a", 0, 0, 0], ["Bi", "4e", 0, 0, 0.4117], ["Cu", "4d", 0, 0.5, 0.25], ["O", "8g", 0, 0.5, 0.0528], ["Te", "4e", 0, 0, 0.1879]], "relaxed_in": "r²SCAN+rVV10", "starting_structure": "a calculated one from the Alexandria database"}, "ground_state": {"method": "r²SCAN+rVV10", "program": "dft", "energy_above_hull_meV_per_atom": 62, "magnetic_order": "none"}, "notes_on_the_results": {"notes": ["By Löwdin's projections, Bi's p orbital along the axis of Vzz holds 0.78 electrons, and the two across it 0.57 each on average. These counts move charge from anions to cations, so they compare only between sites with like neighbours, and to about 0.03 electron. In our tests such counts followed large changes of a gradient, but not always those of about 10%.", "At Ca, Cu, O and Te, a coarser mesh of k-points may change the gradient by up to a quarter, or by 0.04 × 10²¹ V/m² where it is small.", "Where the asymmetry is near 1, Vzz's sign and axis say little."]}, "run_times": {"this_property": ["r²SCAN+rVV10 single point with electric field gradients (11 atoms, 1,152 k-points, 800 eV cutoff): 36 s on 16 vCPUs (AMD EPYC).", "r²SCAN+rVV10 single point with electric field gradients (11 atoms, 484 k-points, 800 eV cutoff): 72 s on 4 vCPUs (AMD EPYC).", "r²SCAN+rVV10 single point (11 atoms, 484 k-points): 35 s on 4 vCPUs (AMD EPYC).", "Together these used 17 vCPU-minutes."]}}